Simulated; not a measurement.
{"formula": "SrNiRu2O8", "space_group": "C2/m", "property": "pair of antisites", "of": {"defect": "two of Ni, Ru and Sr on each other's sites", "charge": 0}, "method": {"name": "r²SCAN+U (U = 2.4 eV on Ni) supercell, relaxed in a fixed cell", "program": "dft", "known_error": "It wasn't checked against measurement; in our tests larger cells changed it by up to 0.52 eV, and may change it by more where the two atoms aren't neighbours or leave their sites."}, "notes": ["Only the neutral defect was calculated, though in a crystal with a gap a charged one may cost less.", "The remaining notes are on the crystal's structure and ground state.", "r²SCAN+U can choose the wrong magnetic order, or give one to a crystal that really has none."], "caution": "Some of these results are doubtful; see the notes after them.", "values": {"energy_to_exchange_two_nearby_atoms_eV": null}, "structure": {"cell": {"a": 8.348, "b": 5.755, "c": 7.321, "beta": 94.07}, "sites": [["Sr", "2a", 0, 0, 0], ["Ni", "2c", 0, 0, 0.5], ["Ru", "4i", 0.3792, 0, 0.7126], ["O", "4i", 0.2374, 0, 0.5249], ["O", "4i", 0.2962, 0, 0.9275], ["O", "8j", 0.0051, 0.2391, 0.2926]], "relaxed_in": "r²SCAN+U (U = 2.4 eV on Ni)", "starting_structure": "a calculated one from the Alexandria database"}, "ground_state": {"method": "r²SCAN+U", "program": "dft", "energy_above_hull_meV_per_atom": 102, "magnetic_order": "antiferromagnetic"}, "notes_on_the_results": {"notes": ["Those differ slightly, which adds to the error of any difference between the runs, and can by itself fail a check.", "Another defect let the crystal relax to a form that is 9 meV per atom lower, so the crystal is unstable at 0 K.", "Its energy isn't settled. Of the 42 atoms over 5.0 Å away, it moves 1 by more than the 0.5 Å that is allowed. The largest such move is O's 0.71 Å, so the supercell may be too small for it, or the crystal unstable. In a supercell of 96 atoms that repeats every 10.1 Å, the calculation gave 1.77 eV for the exchange of Ni–Sr (3.66 Å). The swap is set against the supercell relaxed without it, which lies 0.04 eV under the undistorted crystal. A lone swap's energy in this crystal may be very different, so nothing here counts as a value. A learned potential (PET-OMat) finds the crystal itself ready to distort, as DFT does, so DFT started from the undistorted crystal. Other minima weren't looked for, and one may be lower.", "The remaining notes are on the crystal's structure and ground state.", "The crystal has moments on Ru, which has no U, and in our tests on such compounds the gap in r²SCAN+U was typically a third of HSE06's.", "The ground state leaves out spin–orbit coupling, which is strong on Ru, and can change or remove the moments, and with them the order and any gap."]}, "run_times": {"this_property": ["The learned potential PET-OMat, relaxations of a supercell with an antisite pair (96 atoms, 5 defect positions): 2.8 min on 16 vCPUs (AMD EPYC).", "r²SCAN+U relaxation in a fixed cell, 6 runs (96 atoms, 9 k-points, spin-polarised): from 2.5 min (7 steps) to 16 min (21 steps) on 16 vCPUs (AMD EPYC), summing to 39 min.", "r²SCAN+U single point, 13 runs (spin-polarised): from 10 s (24 atoms, 36 k-points) to 5.2 min (96 atoms, 36 k-points) on 16 vCPUs, summing to 23 min.", "r²SCAN+U relaxation in a fixed cell, 2 runs (96 atoms, 9 k-points, spin-polarised): 52 min (14 steps) and 91 min (23 steps) on 16 vCPUs (AMD EPYC).", "r²SCAN+U single point, 3 runs (96 atoms, 9 k-points, spin-polarised): 3.2 to 6.9 min each on 16 vCPUs (AMD EPYC), summing to 17 min.", "Together these used 60 vCPU-hours.", "Its runs, timed or not, include those on the perfect crystal."]}}